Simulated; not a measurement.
{"material": "amorphous B₅₆Si₄₄ oxynitride with 6% N", "nominal_atomic_percent": {"B": 20.97, "N": 3.75, "O": 58.79, "Si": 16.48}, "how_its_cells_were_made": "The learned potential PET-MAD-S 1.6 cooled 6 melts of about 102 atoms (starting temperature 4000 to 4500 K) at 110 to 120 K/ps, with its pressure corrected to DFT's, to 45% of their starting temperature, and then to 300 K in a few ps. VASP, in r²SCAN+rVV10 without spin, then relaxed each glass's atoms and volume at 0 K. Springs kept the hot anions from pairing. So fast a quench leaves more disorder than a real glass has, and the composition may really crystallise or unmix.", "caution": "Some of these results are doubtful; see the notes after them.", "cells": 6, "density": {"method": "The volume that VASP's r²SCAN+rVV10 gave after the learned potential's quench.", "known_error": "It was 4% from the measured density (root mean square) in 45 oxide glasses and dense films.", "g_per_cm3": 2.11}, "thermal_conductivity": {"method": "Calculated by the harmonic theory of Allen and Feldman, in r²SCAN+rVV10 without spin, by our plane-wave PAW DFT code. That relaxed each cell's atoms again at its volume, to 0.003 eV/Å, and found its force constants by perturbation theory, at 500 eV and Γ. They were interpolated to 4×4×4 wavevectors, with the long-ranged forces of the Born charges. A mode's diffusivity sums its couplings to the others by the heat flux, and we gave that sum's delta function a Gaussian's standard deviation of 1.8 to 1.9 meV, which is four spacings of the lower half of the modes. The modes have Bose–Einstein statistics, and the structure is frozen at every temperature. Anharmonicity, the long free paths of sound waves, any electrons' heat and a film's interfaces are left out.", "known_error": "It usually reads low, and it failed its check on films. For about 55 bulk oxide glasses at room temperature, it gave a median 0.8 of the measured value, and 0.65 to 1.1 for eight in ten. About a quarter of those were measured as diffusivities, which we multiplied by our own heat capacities. For 19 oxide and nitride films the median was 0.8 too, but that range was 0.5 to 1.6, and it predicted the changes between one laboratory's films no better than assuming none. In–Zn and In–Ga–Zn oxides read 0.45 to 0.75, and no oxide of Hf or Zr could be checked. Other temperatures are nearly unchecked, and the cold values can be much lower still, as Si₃N₄'s was at 100 K.", "numerical_tests": "In tests on three to fourteen oxide cells each, other k-points, a higher cutoff or HSE06 moved the value at 300 K by under 2%. Twice the atoms moved Al₂O₃'s by 2%, and SiO₂'s by −1 ± 8%. VASP's force constants, with our own sum, agreed within 3% in two cells.", "cautions": ["Some of these results are doubtful; see the notes after them."], "at_300_k_w_per_m_k": 0.722, "its_standard_error_over_the_cells": 0.03, "by_cell_at_300_k_w_per_m_k": {"1": 0.683, "2": 0.864, "3": 0.676, "4": 0.657, "5": 0.742, "6": 0.712}, "thermal_diffusivity_at_300_k_mm2_per_s": 0.426, "by_temperature_w_per_m_k": {"100 K": 0.347, "150 K": 0.48, "200 K": 0.581, "250 K": 0.659, "300 K": 0.722, "400 K": 0.816, "500 K": 0.881, "600 K": 0.927}, "notes_on_the_results": {"cautions": ["In cell 4, some interpolated modes away from Γ are imaginary, and are left out."]}}, "minimum_thermal_conductivity": {"method": "Cahill and Pohl's formula, for comparison, with the speeds of sound from Voigt's averages of VASP's r²SCAN+rVV10 elastic constants. For those a learned potential proposed how the ions follow a strain.", "known_error": "For about 75 oxides and nitrides, the value at 300 K was a median 1.0 times the measured one, and 0.7 to 1.6 for eight in ten. Such cells' Young's moduli average about a fifth under the measured ones, so the speeds are probably a tenth low.", "longitudinal_and_transverse_speeds_km_per_s": [5.01, 2.9], "at_300_k_w_per_m_k": 0.96, "at_high_temperature_w_per_m_k": 1.1}, "thermodynamics": {"method": "Our harmonic sums over the same r²SCAN+rVV10 modes of our DFT code, at constant volume.", "known_error": "They weren't checked against measurements. They leave out anharmonicity, expansion, the glass transition and the configurational entropy.", "heat_capacity_j_per_g_k": {"100 K": 0.293, "150 K": 0.444, "200 K": 0.579, "250 K": 0.697, "300 K": 0.801, "400 K": 0.968, "500 K": 1.09, "600 K": 1.18}, "vibrational_entropy_at_300_k_j_per_k_and_mole_of_atoms": 13.3, "zero_point_energy_mev_per_atom": 119.0}, "vibrations": {"method": "Our sums over the same harmonic r²SCAN+rVV10 modes and Allen–Feldman diffusivities of our DFT code, with the cells pooled. A participation ratio is 1 where all atoms share a mode's energy equally.", "known_error": "They weren't checked against measurements. In four cells of various glasses, VASP's wavenumbers agreed within about 5 cm⁻¹ (root mean square). So small a cell describes the lowest band poorly, and overstates a localised mode's participation ratio.", "columns": ["per cent of the modes", "their mean diffusivity in mm²/s", "per cent of the conductivity at 300 K", "their mean participation ratio at Γ", "per cent of the infrared intensity at Γ, by the Born charges of every cell"], "by_wavenumber_per_cm": {"0 to 100": [7.0, 0.696, 20.9, 0.41, 0.0], "100 to 200": [10.6, 0.528, 23.3, 0.4, 0.1], "200 to 300": [9.2, 0.485, 17.3, 0.4, 0.3], "300 to 400": [9.4, 0.422, 13.7, 0.42, 1.8], "400 to 500": [9.3, 0.332, 9.3, 0.4, 4.2], "500 to 600": [6.8, 0.265, 4.6, 0.37, 3.4], "600 to 700": [8.3, 0.245, 4.1, 0.25, 3.5], "700 to 800": [5.9, 0.298, 2.9, 0.32, 2.9], "800 to 900": [4.7, 0.205, 1.2, 0.25, 4.2], "900 to 1000": [4.5, 0.153, 0.7, 0.19, 6.4], "1000 to 1100": [5.4, 0.149, 0.6, 0.16, 14.8], "1100 to 1200": [5.0, 0.149, 0.4, 0.15, 10.6], "1200 to 1300": [3.3, 0.166, 0.2, 0.12, 18.1], "1300 to 1400": [5.3, 0.306, 0.5, 0.17, 18.8], "1400 to 1500": [4.1, 0.349, 0.3, 0.17, 8.0], "1500 to 1600": [0.7, 0.204, 0.0, 0.11, 1.2], "1600 to 1700": [0.1, 0.002, 0.0, 0.03, 0.0], "2000 to 2100": [0.2, 0.078, 0.0, 0.03, 1.3]}}, "dielectric_response": {"method": "Perturbation theory in r²SCAN+rVV10 by our DFT code, on a shifted 2×2×2 mesh, with the ions' part from the harmonic modes at Γ. One soft mode can dominate that part in a cell, so these are medians over every cell.", "known_error": "These weren't themselves checked against measurements. In 356 oxide cells both constants were a median 2% above those of a method in VASP, whose static constant erred by about 25% against measured oxides. That one was 1.6 to 1.8 times too high for five of nine films with much La or Zr, and only 0.4 to 0.6 of the four highest measured constants, those of Nb₂O₅, SrTa₂O₆, LaLuO₃ and a bismuth borate.", "electronic_dielectric_constant": 2.24, "static_dielectric_constant": 3.78, "mean_born_charges_e": {"B": 2.2, "N": -1.83, "O": -1.57, "Si": 3.26}}, "notes_on_the_results": {"caution": ["In these cells, as last relaxed in r²SCAN+rVV10 by our DFT code, boron has only two neighbours within 2 Å at 5 of 129 sites. The learned potential's fast quench often leaves such atoms, which a real glass needn't have. In r²SCAN+rVV10, cells with them typically have a harmonic mode at 1,800 to 2,100 cm⁻¹, which cells without them lack."]}, "run_times": ["r²SCAN+rVV10 relaxation, perturbation theory with a field and Allen–Feldman sums in our DFT code, 6 runs (99 to 104 atoms): 366 to 440 s each on 16 vCPUs (AMD EPYC)."]}